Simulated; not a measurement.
{"material": "amorphous Si₀.₉La₀.₁O₁.₆₇N₀.₁₉ on 4H-SiC", "family": "amorphous insulators on GaN and silicon carbide", "design": {"channel": "4H-SiC", "host": "Si", "guest": "La", "share": 0.1, "nitrogen": 0.1}, "what": "one periodic stack of amorphous Si₀.₉La₀.₁O₁.₆₇N₀.₁₉ and 4H-SiC(0001), with two interfaces", "formula": "La4C120H24N8O74Si154", "method": "Quenched from the melt with the learned potential PET-MAD, and partly relaxed in r²SCAN with the channel's inner planes held. The barriers use this stack's line-up, HSE06 edges for the channel, and dielectric-dependent PBE0 edges for the vibrating glass. The channel is two mirrored halves, whose backs are capped with hydrogen and face each other across a gap.", "check_against_measurements": {"summary": "Barriers for holes were compared with 18 photoemission values from three groups, mostly of simple oxides on GaN. A change of insulator within one group's values was 0.63 eV off, against 1.03 eV for predicting no change, but among the metal oxides alone it was hardly better than predicting no change. Barriers for electrons failed the same check (1.6 eV off, no better than no change), and oxynitrides, the interface's own dipole and the other properties are unchecked.", "properties": {"barrier for holes": {"bar": "missed, with an error in a change of 0.63 eV, where 0.5 was allowed and predicting no change gives 1.03", "least_change_taken_as_resolved": "0.65 eV"}}, "failed": {"barrier for electrons": "an error in a change of 1.63 eV, against a bar of 0.50 and 1.60 for predicting no change"}}, "known_limit": "Against 12 measured cases on GaN and SiC, ten of this method's conduction edges were within about 0.8 eV, as often high as low. MgO's was about 3 eV too low, and that of an oxide of Al and Ti 1.5 eV too high. So a change in the barrier for electrons between insulators was no better than predicting none.", "caveats": ["By our own rule, a cell is partly crystallised if its cations' strongest Bragg peak is over half a perfect crystal's. Glassy ones have 0.15 to 0.4 of it, and some lie between.", "The hybrid's gaps of these glasses can miss those of real films by about 2 eV either way. Silica's is 9.9 eV against a measured 8.9 (Afanas'ev and Stesmans, 2000), and MgO's barriers on GaN are 2.3 eV for holes and 0.1 for electrons, against a measured 1.2 and 2.8 (Supardan and colleagues, 2019)."], "against_photoemission": "This very pair wasn't compared. In the check's SiO₂ on 4H-SiC, the insulator's conduction edge over the channel's valence edge is 0.13 eV above one group's measured value, and the barrier for holes is 0.88 eV above one group's measured value. Nitrogen moves the valence edge, and this design may miss by another amount.", "quench_ps": 13.8, "partly_crystallised": false, "strongest_bragg_peak_of_the_cations": 0.171, "barriers_ev": {"electrons": 2.251, "holes": 2.115}, "r2scan_gap_at_one_k_point_ev": 2.451, "largest_force_left_ev_angstrom": 0.089, "structure_from_learned_potential": {"lattice_angstrom": [[9.228, 5.328, 0.0], [-9.228, 5.328, 0.0], [0.0, 0.0, 46.187]], "sites_fractional": [["Si", 0.0051, 0.506, 0.5947], ["Si", 0.1687, 0.8368, 0.5917], ["Si", 1.0, 0.0022, 0.5938], ["Si", 0.1678, 0.3366, 0.5947], ["Si", 0.3347, 0.6689, 0.591], ["Si", 0.3329, 0.1678, 0.5929], ["Si", 0.4972, 0.4961, 0.5917], ["Si", 0.6618, 0.8332, 0.5917], ["Si", 0.4996, 0.0032, 0.5907], ["Si", 0.6648, 0.3354, 0.5951], ["Si", 0.8373, 0.6759, 0.5963], ["Si", 0.8338, 0.1688, 0.5939], ["C", 0.1666, 0.6689, 0.5788], ["C", 0.3323, 0.0026, 0.5784], ["C", 0.1661, 0.1686, 0.5806], ["C", 0.3336, 0.5018, 0.5792], ["C", 0.4989, 0.8363, 0.5782], ["C", 0.4996, 0.3318, 0.5786], ["C", 0.6678, 0.667, 0.5807], ["C", 0.8327, 0.0008, 0.5801], ["C", 0.668, 0.1703, 0.5798], ["C", 0.8355, 0.5052, 0.5829], ["C", 0.0009, 0.836, 0.5801], ["C", 0.0008, 0.3374, 0.5808], ["Si", 0.166, 0.6665, 0.5383], ["Si", 0.3329, 0.0007, 0.538], ["Si", 0.1665, 0.1671, 0.5392], ["Si", 0.333, 0.4997, 0.5386], ["Si", 0.4998, 0.8338, 0.5378], ["Si", 0.4999, 0.3325, 0.5385], ["Si", 0.6675, 0.6665, 0.5391], ["Si", 0.8335, 0.0004, 0.539], ["Si", 0.6672, 0.1679, 0.5389], ["Si", 0.8337, 0.5011, 0.54], ["Si", 0.9997, 0.8335, 0.539], ["Si", 0.0001, 0.3344, 0.5394], ["C", 0.1667, 0.5, 0.5253], ["C", 0.3333, 0.8333, 0.5253], ["C", 0.1667, 1.0, 0.5253], ["C", 0.3333, 0.3333, 0.5253], ["C", 0.5, 0.6667, 0.5253], ["C", 0.5, 0.1667, 0.5253], ["C", 0.6667, 0.5, 0.5253], ["C", 0.8333, 0.8333, 0.5253], ["C", 0.6667, 1.0, 0.5253], ["C", 0.8333, 0.3333, 0.5253], ["C", 0.0, 0.6667, 0.5253], ["C", 0.0, 0.1667, 0.5253], ["Si", 0.1667, 0.5, 0.4843], ["Si", 0.3333, 0.8333, 0.4843], ["Si", 0.1667, 1.0, 0.4843], ["Si", 0.3333, 0.3333, 0.4843], ["Si", 0.5, 0.6667, 0.4843], ["Si", 0.5, 0.1667, 0.4843], ["Si", 0.6667, 0.5, 0.4843], ["Si", 0.8333, 0.8333, 0.4843], ["Si", 0.6667, 1.0, 0.4843], ["Si", 0.8333, 0.3333, 0.4843], ["Si", 0.0, 0.6667, 0.4843], ["Si", 0.0, 0.1667, 0.4843], ["C", 0.1667, 0.6667, 0.4706], ["C", 0.3333, 0.0, 0.4706], ["C", 0.1667, 0.1667, 0.4706], ["C", 0.3333, 0.5, 0.4706], ["C", 0.5, 0.8333, 0.4706], ["C", 0.5, 0.3333, 0.4706], ["C", 0.6667, 0.6667, 0.4706], ["C", 0.8333, 0.0, 0.4706], ["C", 0.6667, 0.1667, 0.4706], ["C", 0.8333, 0.5, 0.4706], ["C", 0.0, 0.8333, 0.4706], ["C", 0.0, 0.3333, 0.4706], ["Si", 0.1667, 0.6667, 0.4298], ["Si", 0.3333, 0.0, 0.4298], ["Si", 0.1667, 0.1667, 0.4298], ["Si", 0.3333, 0.5, 0.4298], ["Si", 0.5, 0.8333, 0.4298], ["Si", 0.5, 0.3333, 0.4298], ["Si", 0.6667, 0.6667, 0.4298], ["Si", 0.8333, 0.0, 0.4298], ["Si", 0.6667, 0.1667, 0.4298], ["Si", 0.8333, 0.5, 0.4298], ["Si", 0.0, 0.8333, 0.4298], ["Si", 0.0, 0.3333, 0.4298], ["C", 1.0, 0.5, 0.4163], ["C", 0.1667, 0.8333, 0.4163], ["C", 0.0, 0.0, 0.4163], ["C", 0.1667, 0.3333, 0.4163], ["C", 0.3333, 0.6667, 0.4163], ["C", 0.3333, 0.1667, 0.4163], ["C", 0.5, 0.5, 0.4163], ["C", 0.6667, 0.8333, 0.4163], ["C", 0.5, 1.0, 0.4163], ["C", 0.6667, 0.3333, 0.4163], ["C", 0.8333, 0.6667, 0.4163], ["C", 0.8333, 0.1667, 0.4163], ["Si", 1.0, 0.5, 0.3753], ["Si", 0.1667, 0.8333, 0.3753], ["Si", 0.0, 0.0, 0.3753], ["Si", 0.1667, 0.3333, 0.3753], ["Si", 0.3333, 0.6667, 0.3753], ["Si", 0.3333, 0.1667, 0.3753], ["Si", 0.5, 0.5, 0.3753], ["Si", 0.6667, 0.8333, 0.3753], ["Si", 0.5, 1.0, 0.3753], ["Si", 0.6667, 0.3333, 0.3753], ["Si", 0.8333, 0.6667, 0.3753], ["Si", 0.8333, 0.1667, 0.3753], ["C", 0.1667, 0.6667, 0.3616], ["C", 0.3333, 0.0, 0.3616], ["C", 0.1667, 0.1667, 0.3616], ["C", 0.3333, 0.5, 0.3616], ["C", 0.5, 0.8333, 0.3616], ["C", 0.5, 0.3333, 0.3616], ["C", 0.6667, 0.6667, 0.3616], ["C", 0.8333, 0.0, 0.3616], ["C", 0.6667, 0.1667, 0.3616], ["C", 0.8333, 0.5, 0.3616], ["C", 0.0, 0.8333, 0.3616], ["C", 0.0, 0.3333, 0.3616], ["H", 0.1667, 0.6667, 0.3385], ["H", 0.3333, 0.0, 0.3385], ["H", 0.1667, 0.1667, 0.3385], ["H", 0.3333, 0.5, 0.3385], ["H", 0.5, 0.8333, 0.3385], ["H", 0.5, 0.3333, 0.3385], ["H", 0.6667, 0.6667, 0.3385], ["H", 0.8333, 0.0, 0.3385], ["H", 0.6667, 0.1667, 0.3385], ["H", 0.8333, 0.5, 0.3385], ["H", 0.0, 0.8333, 0.3385], ["H", 0.0, 0.3333, 0.3385], ["Si", 0.0017, 0.5067, 0.0016], ["Si", 0.1723, 0.8395, 0.0014], ["Si", 0.0055, 0.9993, 1.0], ["Si", 0.1725, 0.3388, 0.0033], ["Si", 0.3307, 0.6689, 0.9982], ["Si", 0.3311, 0.1708, 0.9998], ["Si", 0.508, 0.5075, 0.9991], ["Si", 0.6689, 0.8389, 0.9985], ["Si", 0.5033, 0.0012, 0.0022], ["Si", 0.6683, 0.3335, 0.9991], ["Si", 0.8328, 0.6695, 0.0007], ["Si", 0.8492, 0.1729, 0.9984], ["C", 0.1692, 0.671, 0.0144], ["C", 0.3376, 0.0072, 0.0144], ["C", 0.1667, 0.168, 0.0148], ["C", 0.3403, 0.5073, 0.0128], ["C", 0.499, 0.832, 0.0135], ["C", 0.5014, 0.336, 0.0124], ["C", 0.669, 0.6723, 0.014], ["C", 0.8393, 0.0033, 0.0126], ["C", 0.6755, 0.1687, 0.0119], ["C", 0.8323, 0.5013, 0.0136], ["C", 0.0027, 0.8333, 0.0137], ["C", 0.004, 0.3395, 0.0144], ["Si", 0.1676, 0.6676, 0.0549], ["Si", 0.3339, 0.0014, 0.0549], ["Si", 0.1664, 0.1664, 0.0551], ["Si", 0.3356, 0.5025, 0.0543], ["Si", 0.4993, 0.8319, 0.0543], ["Si", 0.5002, 0.3339, 0.054], ["Si", 0.6667, 0.6677, 0.0545], ["Si", 0.8343, 0.0006, 0.054], ["Si", 0.6689, 0.1672, 0.054], ["Si", 0.8327, 0.5001, 0.0546], ["Si", 0.0002, 0.8331, 0.0547], ["Si", 0.9998, 0.3337, 0.055], ["C", 0.1667, 0.5, 0.068], ["C", 0.3333, 0.8333, 0.068], ["C", 0.1667, 1.0, 0.068], ["C", 0.3333, 0.3333, 0.068], ["C", 0.5, 0.6667, 0.068], ["C", 0.5, 0.1667, 0.068], ["C", 0.6667, 0.5, 0.068], ["C", 0.8333, 0.8333, 0.068], ["C", 0.6667, 1.0, 0.068], ["C", 0.8333, 0.3333, 0.068], ["C", 0.0, 0.6667, 0.068], ["C", 0.0, 0.1667, 0.068], ["Si", 0.1667, 0.5, 0.109], ["Si", 0.3333, 0.8333, 0.109], ["Si", 0.1667, 1.0, 0.109], ["Si", 0.3333, 0.3333, 0.109], ["Si", 0.5, 0.6667, 0.109], ["Si", 0.5, 0.1667, 0.109], ["Si", 0.6667, 0.5, 0.109], ["Si", 0.8333, 0.8333, 0.109], ["Si", 0.6667, 1.0, 0.109], ["Si", 0.8333, 0.3333, 0.109], ["Si", 0.0, 0.6667, 0.109], ["Si", 0.0, 0.1667, 0.109], ["C", 0.1667, 0.6667, 0.1227], ["C", 0.3333, 0.0, 0.1227], ["C", 0.1667, 0.1667, 0.1227], ["C", 0.3333, 0.5, 0.1227], ["C", 0.5, 0.8333, 0.1227], ["C", 0.5, 0.3333, 0.1227], ["C", 0.6667, 0.6667, 0.1227], ["C", 0.8333, 0.0, 0.1227], ["C", 0.6667, 0.1667, 0.1227], ["C", 0.8333, 0.5, 0.1227], ["C", 0.0, 0.8333, 0.1227], ["C", 0.0, 0.3333, 0.1227], ["Si", 0.1667, 0.6667, 0.1636], ["Si", 0.3333, 0.0, 0.1636], ["Si", 0.1667, 0.1667, 0.1636], ["Si", 0.3333, 0.5, 0.1636], ["Si", 0.5, 0.8333, 0.1636], ["Si", 0.5, 0.3333, 0.1636], ["Si", 0.6667, 0.6667, 0.1636], ["Si", 0.8333, 0.0, 0.1636], ["Si", 0.6667, 0.1667, 0.1636], ["Si", 0.8333, 0.5, 0.1636], ["Si", 0.0, 0.8333, 0.1636], ["Si", 0.0, 0.3333, 0.1636], ["C", 1.0, 0.5, 0.1771], ["C", 0.1667, 0.8333, 0.1771], ["C", 0.0, 0.0, 0.1771], ["C", 0.1667, 0.3333, 0.1771], ["C", 0.3333, 0.6667, 0.1771], ["C", 0.3333, 0.1667, 0.1771], ["C", 0.5, 0.5, 0.1771], ["C", 0.6667, 0.8333, 0.1771], ["C", 0.5, 1.0, 0.1771], ["C", 0.6667, 0.3333, 0.1771], ["C", 0.8333, 0.6667, 0.1771], ["C", 0.8333, 0.1667, 0.1771], ["Si", 1.0, 0.5, 0.2181], ["Si", 0.1667, 0.8333, 0.2181], ["Si", 0.0, 0.0, 0.2181], ["Si", 0.1667, 0.3333, 0.2181], ["Si", 0.3333, 0.6667, 0.2181], ["Si", 0.3333, 0.1667, 0.2181], ["Si", 0.5, 0.5, 0.2181], ["Si", 0.6667, 0.8333, 0.2181], ["Si", 0.5, 1.0, 0.2181], ["Si", 0.6667, 0.3333, 0.2181], ["Si", 0.8333, 0.6667, 0.2181], ["Si", 0.8333, 0.1667, 0.2181], ["C", 0.1667, 0.6667, 0.2317], ["C", 0.3333, 0.0, 0.2317], ["C", 0.1667, 0.1667, 0.2317], ["C", 0.3333, 0.5, 0.2317], ["C", 0.5, 0.8333, 0.2317], ["C", 0.5, 0.3333, 0.2317], ["C", 0.6667, 0.6667, 0.2317], ["C", 0.8333, 0.0, 0.2317], ["C", 0.6667, 0.1667, 0.2317], ["C", 0.8333, 0.5, 0.2317], ["C", 0.0, 0.8333, 0.2317], ["C", 0.0, 0.3333, 0.2317], ["H", 0.1667, 0.6667, 0.2549], ["H", 0.3333, 0.0, 0.2549], ["H", 0.1667, 0.1667, 0.2549], ["H", 0.3333, 0.5, 0.2549], ["H", 0.5, 0.8333, 0.2549], ["H", 0.5, 0.3333, 0.2549], ["H", 0.6667, 0.6667, 0.2549], ["H", 0.8333, 0.0, 0.2549], ["H", 0.6667, 0.1667, 0.2549], ["H", 0.8333, 0.5, 0.2549], ["H", 0.0, 0.8333, 0.2549], ["H", 0.0, 0.3333, 0.2549], ["O", 0.5308, 0.5209, 0.9635], ["Si", 0.3803, 0.0613, 0.9062], ["O", 0.9555, 0.042, 0.7841], ["O", 0.1899, 0.08, 0.7218], ["N", 0.3468, 0.161, 0.6315], ["O", 0.1229, 0.0347, 0.8286], ["O", 0.7035, 0.9633, 0.8758], ["O", 0.6699, 0.8519, 0.9641], ["O", 0.6076, 0.1129, 0.7722], ["O", 0.1471, 0.6688, 0.8147], ["O", 0.6621, 0.0124, 0.8181], ["N", 0.3022, 0.6798, 0.9596], ["Si", 0.162, 0.4179, 0.809], ["Si", 0.6601, 0.3145, 0.9286], ["Si", 0.0681, 0.715, 0.8887], ["N", 0.4225, 0.8289, 0.7832], ["O", 0.0908, 0.1735, 0.9259], ["O", 0.4882, 0.2152, 0.9203], ["La", 0.1274, 0.3644, 0.6753], ["Si", 0.5984, 0.9705, 0.7862], ["O", 0.2434, 0.0937, 0.7795], ["Si", 0.3271, 0.8156, 0.7526], ["N", 0.6463, 0.334, 0.632], ["Si", 0.3891, 0.8468, 0.6878], ["O", 0.488, 0.9822, 0.9669], ["O", 0.9382, 0.7448, 0.8967], ["Si", 0.3272, 0.7237, 0.8151], ["Si", 0.4968, 0.3877, 0.7976], ["La", 0.4611, 0.6, 0.7528], ["N", 0.6474, 0.3875, 0.7817], ["Si", 0.4891, 0.5006, 0.6944], ["O", 0.8731, 0.4545, 0.8191], ["Si", 0.8185, 0.516, 0.793], ["O", 0.2152, 0.6444, 0.7516], ["O", 0.1282, 0.6785, 0.9181], ["O", 0.4543, 0.1881, 0.7414], ["O", 0.5446, 0.8812, 0.6741], ["O", 0.0055, 0.5168, 0.9663], ["O", 0.3758, 0.987, 0.676], ["Si", 0.0308, 0.1044, 0.8153], ["O", 0.7224, 0.814, 0.8303], ["N", 0.1921, 0.842, 0.6299], ["O", 0.5179, 0.6262, 0.6703], ["O", 0.8724, 0.264, 0.6894], ["La", 0.6841, 0.9909, 0.9225], ["O", 0.9979, 0.5746, 0.8678], ["O", 0.6016, 0.5694, 0.7204], ["O", 0.485, 0.3632, 0.6768], ["O", 0.8531, 0.711, 0.6322], ["O", 0.1612, 0.2694, 0.8103], ["Si", 0.346, 0.9149, 0.8533], ["Si", 0.28, 0.0926, 0.8134], ["O", 0.8949, 0.1876, 0.9624], ["Si", 0.6783, 0.5952, 0.9439], ["O", 0.1987, 0.8579, 0.9658], ["O", 0.2491, 0.9064, 0.7479], ["Si", 0.3384, 0.8544, 0.9516], ["Si", 0.8607, 0.0134, 0.7553], ["O", 0.0223, 0.8872, 0.6806], ["O", 0.9941, 0.9909, 0.6292], ["O", 0.1703, 0.3406, 0.6292], ["Si", 0.1926, 0.6878, 0.6411], ["Si", 0.3378, 0.0022, 0.6415], ["O", 0.3174, 0.5669, 0.8049], ["Si", 0.9167, 0.8595, 0.6526], ["O", 0.8183, 0.6691, 0.9656], ["Si", 0.027, 0.5382, 0.8359], ["N", 0.3999, 0.7969, 0.8463], ["Si", 0.6162, 0.7883, 0.6601], ["Si", 0.2851, 0.0735, 0.7475], ["O", 0.6661, 0.3296, 0.9643], ["Si", 0.7651, 0.6324, 0.8954], ["Si", 0.7067, 0.658, 0.8298], ["O", 0.3318, 0.9808, 0.8219], ["O", 0.6889, 0.9137, 0.7652], ["O", 0.0415, 0.5424, 0.6312], ["O", 0.3036, 0.1678, 0.9647], ["O", 0.4178, 0.8396, 0.7221], ["O", 0.7274, 0.2989, 0.7313], ["O", 0.913, 0.0883, 0.8385], ["O", 0.4801, 0.4635, 0.6264], ["O", 0.1789, 0.3481, 0.9684], ["O", 0.014, 0.4353, 0.7276], ["Si", 0.0524, 0.2785, 0.9444], ["O", 0.4319, 0.0625, 0.8734], ["O", 0.6305, 0.8193, 0.6261], ["Si", 0.4939, 0.3346, 0.6424], ["O", 0.1902, 0.8464, 0.8707], ["O", 0.7374, 0.2273, 0.9183], ["O", 0.8284, 0.1678, 0.6288], ["O", 0.392, 0.9206, 0.9193], ["O", 0.7823, 0.8589, 0.6698], ["O", 0.8232, 0.6593, 0.8065], ["Si", 0.8661, 0.2819, 0.7234], ["Si", 0.0361, 0.0103, 0.7048], ["N", 0.708, 0.4889, 0.9189], ["O", 0.2416, 0.7037, 0.6756], ["O", 0.0872, 0.4189, 0.9252], ["O", 0.2179, 0.0268, 0.9162], ["O", 0.0269, 0.992, 0.9648], ["O", 0.0885, 0.4275, 0.8388], ["O", 0.062, 0.4072, 0.7814], ["O", 0.4003, 0.3933, 0.7718], ["O", 0.6928, 0.7067, 0.9169], ["O", 0.5545, 0.5382, 0.8157], ["La", 0.6788, 0.1673, 0.6612], ["O", 0.4132, 0.2546, 0.8201], ["Si", 0.054, 0.5165, 0.7586], ["Si", 0.6096, 0.2508, 0.7573], ["Si", 0.1324, 0.5703, 0.9419], ["O", 0.9349, 0.5615, 0.7665], ["O", 0.3317, 0.4607, 0.7079], ["O", 0.9087, 0.9411, 0.73], ["O", 0.4818, 0.0022, 0.6264], ["Si", 0.1631, 0.0875, 0.9427], ["O", 0.8729, 0.161, 0.7429], ["Si", 0.7421, 0.9664, 0.8428], ["O", 0.3247, 0.6737, 0.6266], ["O", 0.0388, 0.1396, 0.6876], ["O", 0.7151, 0.604, 0.8621]]}, "structure_after_r2scan": {"lattice_angstrom": [[9.228, 5.328, 0.0], [-9.228, 5.328, 0.0], [0.0, 0.0, 46.187]], "sites_fractional": [["Si", 0.0032, 0.5032, 0.5944], ["Si", 0.1669, 0.8339, 0.5916], ["Si", 0.9977, 0.9987, 0.594], ["Si", 0.1658, 0.3339, 0.5947], ["Si", 0.3331, 0.6663, 0.591], ["Si", 0.3314, 0.165, 0.593], ["Si", 0.4952, 0.4938, 0.5917], ["Si", 0.6594, 0.8298, 0.5921], ["Si", 0.4984, 0.0006, 0.5908], ["Si", 0.6638, 0.3338, 0.5951], ["Si", 0.8345, 0.672, 0.5955], ["Si", 0.8321, 0.1676, 0.5944], ["C", 0.1654, 0.6667, 0.5787], ["C", 0.3313, 0.0002, 0.5784], ["C", 0.1643, 0.1658, 0.5807], ["C", 0.3321, 0.4996, 0.5792], ["C", 0.4976, 0.834, 0.5783], ["C", 0.4981, 0.33, 0.5785], ["C", 0.6654, 0.6645, 0.5805], ["C", 0.8307, 0.9986, 0.5807], ["C", 0.6665, 0.1682, 0.5799], ["C", 0.8343, 0.5029, 0.5825], ["C", 0.9994, 0.8337, 0.5799], ["C", 0.9993, 0.335, 0.5808], ["Si", 0.1658, 0.6662, 0.5383], ["Si", 0.3327, 0.0004, 0.5381], ["Si", 0.1662, 0.1665, 0.5393], ["Si", 0.3327, 0.4995, 0.5386], ["Si", 0.4996, 0.8335, 0.538], ["Si", 0.4995, 0.332, 0.5385], ["Si", 0.6669, 0.666, 0.5391], ["Si", 0.833, 1.0, 0.5393], ["Si", 0.6669, 0.1674, 0.539], ["Si", 0.8335, 0.5005, 0.5399], ["Si", 0.9996, 0.8331, 0.5389], ["Si", 0.9998, 0.3339, 0.5395], ["C", 0.1667, 0.5, 0.5253], ["C", 0.3333, 0.8333, 0.5253], ["C", 0.1667, 1.0, 0.5253], ["C", 0.3333, 0.3333, 0.5253], ["C", 0.5, 0.6667, 0.5253], ["C", 0.5, 0.1667, 0.5253], ["C", 0.6667, 0.5, 0.5253], ["C", 0.8333, 0.8333, 0.5253], ["C", 0.6667, 1.0, 0.5253], ["C", 0.8333, 0.3333, 0.5253], ["C", 0.0, 0.6667, 0.5253], ["C", 0.0, 0.1667, 0.5253], ["Si", 0.1667, 0.5, 0.4843], ["Si", 0.3333, 0.8333, 0.4843], ["Si", 0.1667, 1.0, 0.4843], ["Si", 0.3333, 0.3333, 0.4843], ["Si", 0.5, 0.6667, 0.4843], ["Si", 0.5, 0.1667, 0.4843], ["Si", 0.6667, 0.5, 0.4843], ["Si", 0.8333, 0.8333, 0.4843], ["Si", 0.6667, 1.0, 0.4843], ["Si", 0.8333, 0.3333, 0.4843], ["Si", 0.0, 0.6667, 0.4843], ["Si", 0.0, 0.1667, 0.4843], ["C", 0.1667, 0.6667, 0.4706], ["C", 0.3333, 0.0, 0.4706], ["C", 0.1667, 0.1667, 0.4706], ["C", 0.3333, 0.5, 0.4706], ["C", 0.5, 0.8333, 0.4706], ["C", 0.5, 0.3333, 0.4706], ["C", 0.6667, 0.6667, 0.4706], ["C", 0.8333, 0.0, 0.4706], ["C", 0.6667, 0.1667, 0.4706], ["C", 0.8333, 0.5, 0.4706], ["C", 0.0, 0.8333, 0.4706], ["C", 0.0, 0.3333, 0.4706], ["Si", 0.1667, 0.6667, 0.4298], ["Si", 0.3333, 0.0, 0.4298], ["Si", 0.1667, 0.1667, 0.4298], ["Si", 0.3333, 0.5, 0.4298], ["Si", 0.5, 0.8333, 0.4298], ["Si", 0.5, 0.3333, 0.4298], ["Si", 0.6667, 0.6667, 0.4298], ["Si", 0.8333, 0.0, 0.4298], ["Si", 0.6667, 0.1667, 0.4298], ["Si", 0.8333, 0.5, 0.4298], ["Si", 0.0, 0.8333, 0.4298], ["Si", 0.0, 0.3333, 0.4298], ["C", 1.0, 0.5, 0.4163], ["C", 0.1667, 0.8333, 0.4163], ["C", 0.0, 0.0, 0.4163], ["C", 0.1667, 0.3333, 0.4163], ["C", 0.3333, 0.6667, 0.4163], ["C", 0.3333, 0.1667, 0.4163], ["C", 0.5, 0.5, 0.4163], ["C", 0.6667, 0.8333, 0.4163], ["C", 0.5, 1.0, 0.4163], ["C", 0.6667, 0.3333, 0.4163], ["C", 0.8333, 0.6667, 0.4163], ["C", 0.8333, 0.1667, 0.4163], ["Si", 1.0, 0.5, 0.3753], ["Si", 0.1667, 0.8333, 0.3753], ["Si", 0.0, 0.0, 0.3753], ["Si", 0.1667, 0.3333, 0.3753], ["Si", 0.3333, 0.6667, 0.3753], ["Si", 0.3333, 0.1667, 0.3753], ["Si", 0.5, 0.5, 0.3753], ["Si", 0.6667, 0.8333, 0.3753], ["Si", 0.5, 1.0, 0.3753], ["Si", 0.6667, 0.3333, 0.3753], ["Si", 0.8333, 0.6667, 0.3753], ["Si", 0.8333, 0.1667, 0.3753], ["C", 0.1667, 0.6667, 0.3616], ["C", 0.3333, 0.0, 0.3616], ["C", 0.1667, 0.1667, 0.3616], ["C", 0.3333, 0.5, 0.3616], ["C", 0.5, 0.8333, 0.3616], ["C", 0.5, 0.3333, 0.3616], ["C", 0.6667, 0.6667, 0.3616], ["C", 0.8333, 0.0, 0.3616], ["C", 0.6667, 0.1667, 0.3616], ["C", 0.8333, 0.5, 0.3616], ["C", 0.0, 0.8333, 0.3616], ["C", 0.0, 0.3333, 0.3616], ["H", 0.1667, 0.6667, 0.3385], ["H", 0.3333, 0.0, 0.3385], ["H", 0.1667, 0.1667, 0.3385], ["H", 0.3333, 0.5, 0.3385], ["H", 0.5, 0.8333, 0.3385], ["H", 0.5, 0.3333, 0.3385], ["H", 0.6667, 0.6667, 0.3385], ["H", 0.8333, 0.0, 0.3385], ["H", 0.6667, 0.1667, 0.3385], ["H", 0.8333, 0.5, 0.3385], ["H", 0.0, 0.8333, 0.3385], ["H", 0.0, 0.3333, 0.3385], ["Si", 0.9998, 0.503, 0.0017], ["Si", 0.1706, 0.8362, 0.0013], ["Si", 0.0039, 0.9963, 0.9999], ["Si", 0.1708, 0.3357, 0.0031], ["Si", 0.3286, 0.6649, 0.9983], ["Si", 0.3298, 0.1678, 0.9996], ["Si", 0.5064, 0.5037, 0.9993], ["Si", 0.6675, 0.8353, 0.9987], ["Si", 0.5019, 0.9984, 0.0018], ["Si", 0.6657, 0.3291, 0.9991], ["Si", 0.831, 0.6657, 0.0005], ["Si", 0.8477, 0.1698, 0.9986], ["C", 0.1673, 0.6679, 0.0144], ["C", 0.3365, 0.0047, 0.0142], ["C", 0.1656, 0.1656, 0.0147], ["C", 0.3389, 0.504, 0.0128], ["C", 0.4979, 0.8297, 0.0135], ["C", 0.4999, 0.3328, 0.0125], ["C", 0.6678, 0.6694, 0.014], ["C", 0.8378, 0.0003, 0.0126], ["C", 0.6737, 0.1656, 0.0119], ["C", 0.8304, 0.4978, 0.0134], ["C", 0.0009, 0.8303, 0.0135], ["C", 0.003, 0.3368, 0.0145], ["Si", 0.1672, 0.6671, 0.0548], ["Si", 0.3338, 0.0012, 0.0547], ["Si", 0.1661, 0.1659, 0.0549], ["Si", 0.3354, 0.502, 0.0543], ["Si", 0.4989, 0.8314, 0.0542], ["Si", 0.4997, 0.3331, 0.0539], ["Si", 0.6665, 0.6672, 0.0544], ["Si", 0.8342, 0.0001, 0.0539], ["Si", 0.6686, 0.1664, 0.0539], ["Si", 0.8322, 0.4994, 0.0544], ["Si", 0.9998, 0.8324, 0.0545], ["Si", 0.9996, 0.3333, 0.0549], ["C", 0.1667, 0.5, 0.068], ["C", 0.3333, 0.8333, 0.068], ["C", 0.1667, 1.0, 0.068], ["C", 0.3333, 0.3333, 0.068], ["C", 0.5, 0.6667, 0.068], ["C", 0.5, 0.1667, 0.068], ["C", 0.6667, 0.5, 0.068], ["C", 0.8333, 0.8333, 0.068], ["C", 0.6667, 1.0, 0.068], ["C", 0.8333, 0.3333, 0.068], ["C", 0.0, 0.6667, 0.068], ["C", 0.0, 0.1667, 0.068], ["Si", 0.1667, 0.5, 0.109], ["Si", 0.3333, 0.8333, 0.109], ["Si", 0.1667, 1.0, 0.109], ["Si", 0.3333, 0.3333, 0.109], ["Si", 0.5, 0.6667, 0.109], ["Si", 0.5, 0.1667, 0.109], ["Si", 0.6667, 0.5, 0.109], ["Si", 0.8333, 0.8333, 0.109], ["Si", 0.6667, 1.0, 0.109], ["Si", 0.8333, 0.3333, 0.109], ["Si", 0.0, 0.6667, 0.109], ["Si", 0.0, 0.1667, 0.109], ["C", 0.1667, 0.6667, 0.1227], ["C", 0.3333, 0.0, 0.1227], ["C", 0.1667, 0.1667, 0.1227], ["C", 0.3333, 0.5, 0.1227], ["C", 0.5, 0.8333, 0.1227], ["C", 0.5, 0.3333, 0.1227], ["C", 0.6667, 0.6667, 0.1227], ["C", 0.8333, 0.0, 0.1227], ["C", 0.6667, 0.1667, 0.1227], ["C", 0.8333, 0.5, 0.1227], ["C", 0.0, 0.8333, 0.1227], ["C", 0.0, 0.3333, 0.1227], ["Si", 0.1667, 0.6667, 0.1636], ["Si", 0.3333, 0.0, 0.1636], ["Si", 0.1667, 0.1667, 0.1636], ["Si", 0.3333, 0.5, 0.1636], ["Si", 0.5, 0.8333, 0.1636], ["Si", 0.5, 0.3333, 0.1636], ["Si", 0.6667, 0.6667, 0.1636], ["Si", 0.8333, 0.0, 0.1636], ["Si", 0.6667, 0.1667, 0.1636], ["Si", 0.8333, 0.5, 0.1636], ["Si", 0.0, 0.8333, 0.1636], ["Si", 0.0, 0.3333, 0.1636], ["C", 1.0, 0.5, 0.1771], ["C", 0.1667, 0.8333, 0.1771], ["C", 0.0, 0.0, 0.1771], ["C", 0.1667, 0.3333, 0.1771], ["C", 0.3333, 0.6667, 0.1771], ["C", 0.3333, 0.1667, 0.1771], ["C", 0.5, 0.5, 0.1771], ["C", 0.6667, 0.8333, 0.1771], ["C", 0.5, 1.0, 0.1771], ["C", 0.6667, 0.3333, 0.1771], ["C", 0.8333, 0.6667, 0.1771], ["C", 0.8333, 0.1667, 0.1771], ["Si", 1.0, 0.5, 0.2181], ["Si", 0.1667, 0.8333, 0.2181], ["Si", 0.0, 0.0, 0.2181], ["Si", 0.1667, 0.3333, 0.2181], ["Si", 0.3333, 0.6667, 0.2181], ["Si", 0.3333, 0.1667, 0.2181], ["Si", 0.5, 0.5, 0.2181], ["Si", 0.6667, 0.8333, 0.2181], ["Si", 0.5, 1.0, 0.2181], ["Si", 0.6667, 0.3333, 0.2181], ["Si", 0.8333, 0.6667, 0.2181], ["Si", 0.8333, 0.1667, 0.2181], ["C", 0.1667, 0.6667, 0.2317], ["C", 0.3333, 0.0, 0.2317], ["C", 0.1667, 0.1667, 0.2317], ["C", 0.3333, 0.5, 0.2317], ["C", 0.5, 0.8333, 0.2317], ["C", 0.5, 0.3333, 0.2317], ["C", 0.6667, 0.6667, 0.2317], ["C", 0.8333, 0.0, 0.2317], ["C", 0.6667, 0.1667, 0.2317], ["C", 0.8333, 0.5, 0.2317], ["C", 0.0, 0.8333, 0.2317], ["C", 0.0, 0.3333, 0.2317], ["H", 0.1667, 0.6667, 0.2549], ["H", 0.3333, 0.0, 0.2549], ["H", 0.1667, 0.1667, 0.2549], ["H", 0.3333, 0.5, 0.2549], ["H", 0.5, 0.8333, 0.2549], ["H", 0.5, 0.3333, 0.2549], ["H", 0.6667, 0.6667, 0.2549], ["H", 0.8333, 0.0, 0.2549], ["H", 0.6667, 0.1667, 0.2549], ["H", 0.8333, 0.5, 0.2549], ["H", 0.0, 0.8333, 0.2549], ["H", 0.0, 0.3333, 0.2549], ["O", 0.5279, 0.5144, 0.9636], ["Si", 0.372, 0.0456, 0.9053], ["O", 0.9336, 0.9912, 0.7856], ["O", 0.1755, 0.0359, 0.7225], ["N", 0.3463, 0.1569, 0.6317], ["O", 0.1082, 0.9985, 0.8296], ["O", 0.6818, 0.9307, 0.8761], ["O", 0.6675, 0.8446, 0.9642], ["O", 0.5855, 0.0696, 0.7725], ["O", 0.1298, 0.6303, 0.8155], ["O", 0.6473, 0.9765, 0.8181], ["N", 0.2977, 0.6731, 0.9595], ["Si", 0.1424, 0.3789, 0.81], ["Si", 0.6526, 0.2992, 0.9288], ["Si", 0.0541, 0.6908, 0.8878], ["N", 0.4049, 0.7855, 0.7835], ["O", 0.0907, 0.1688, 0.9258], ["O", 0.4833, 0.1998, 0.9187], ["La", 0.1111, 0.3358, 0.6753], ["Si", 0.58, 0.9294, 0.7865], ["O", 0.2269, 0.066, 0.7802], ["Si", 0.3096, 0.7804, 0.7534], ["N", 0.6452, 0.3332, 0.6318], ["Si", 0.3815, 0.8355, 0.6882], ["O", 0.4855, 0.9759, 0.9664], ["O", 0.9237, 0.7228, 0.8936], ["Si", 0.3091, 0.6851, 0.8162], ["Si", 0.4801, 0.3509, 0.7977], ["La", 0.4406, 0.5648, 0.7545], ["N", 0.6303, 0.348, 0.7821], ["Si", 0.4822, 0.4903, 0.6944], ["O", 0.8552, 0.4177, 0.8201], ["Si", 0.8011, 0.4777, 0.7936], ["O", 0.1978, 0.6091, 0.7504], ["O", 0.1151, 0.6662, 0.9182], ["O", 0.4367, 0.1468, 0.7419], ["O", 0.5384, 0.8705, 0.675], ["O", 0.0024, 0.5103, 0.9664], ["O", 0.3727, 0.9787, 0.6763], ["Si", 0.0114, 0.0626, 0.8163], ["O", 0.7022, 0.7766, 0.831], ["N", 0.1904, 0.8373, 0.6298], ["O", 0.5205, 0.6195, 0.6708], ["O", 0.8521, 0.2094, 0.6913], ["La", 0.6812, 0.9773, 0.9229], ["O", 0.9863, 0.5442, 0.8687], ["O", 0.5881, 0.5522, 0.7216], ["O", 0.4846, 0.3563, 0.6768], ["O", 0.8476, 0.7026, 0.6313], ["O", 0.137, 0.2284, 0.8103], ["Si", 0.3331, 0.8868, 0.8529], ["Si", 0.2642, 0.0597, 0.814], ["O", 0.8939, 0.1822, 0.9626], ["Si", 0.6745, 0.5844, 0.944], ["O", 0.1973, 0.8535, 0.9658], ["O", 0.2263, 0.8672, 0.7526], ["Si", 0.335, 0.8472, 0.9517], ["Si", 0.8436, 0.9727, 0.7566], ["O", 0.0102, 0.8612, 0.6802], ["O", 0.9919, 0.9834, 0.6295], ["O", 0.168, 0.3366, 0.6292], ["Si", 0.1881, 0.6816, 0.641], ["Si", 0.3346, 0.9967, 0.6418], ["O", 0.2995, 0.5273, 0.8071], ["Si", 0.9112, 0.8484, 0.652], ["O", 0.815, 0.6614, 0.9653], ["Si", 0.0091, 0.5009, 0.8369], ["N", 0.3844, 0.7664, 0.8465], ["Si", 0.613, 0.7818, 0.6604], ["Si", 0.2679, 0.0354, 0.7491], ["O", 0.6561, 0.3159, 0.9644], ["Si", 0.751, 0.6097, 0.8948], ["Si", 0.6887, 0.6217, 0.8298], ["O", 0.3194, 0.949, 0.8209], ["O", 0.6703, 0.8724, 0.7654], ["O", 0.0373, 0.5371, 0.6309], ["O", 0.3024, 0.1637, 0.9643], ["O", 0.4011, 0.8215, 0.7225], ["O", 0.7095, 0.2558, 0.7317], ["O", 0.8953, 0.0482, 0.8397], ["O", 0.4767, 0.4592, 0.6263], ["O", 0.1769, 0.3453, 0.9682], ["O", 0.9942, 0.394, 0.728], ["Si", 0.0505, 0.2727, 0.9443], ["O", 0.417, 0.0377, 0.8722], ["O", 0.6238, 0.811, 0.6264], ["Si", 0.4919, 0.3311, 0.6422], ["O", 0.1764, 0.8199, 0.8696], ["O", 0.7313, 0.2128, 0.9189], ["O", 0.8264, 0.1714, 0.6294], ["O", 0.3831, 0.9063, 0.9189], ["O", 0.7802, 0.8541, 0.6694], ["O", 0.8065, 0.622, 0.807], ["Si", 0.8486, 0.2368, 0.7249], ["Si", 0.0249, 0.9796, 0.7054], ["N", 0.701, 0.4737, 0.9196], ["O", 0.2337, 0.6946, 0.6756], ["O", 0.0832, 0.4119, 0.9249], ["O", 0.212, 0.0166, 0.9159], ["O", 0.026, 0.9872, 0.9648], ["O", 0.067, 0.3874, 0.8396], ["O", 0.0501, 0.3752, 0.7816], ["O", 0.3828, 0.3551, 0.7719], ["O", 0.6859, 0.6907, 0.9163], ["O", 0.5389, 0.5044, 0.8146], ["La", 0.6707, 0.1658, 0.6616], ["O", 0.3959, 0.222, 0.821], ["Si", 0.0378, 0.4803, 0.7585], ["Si", 0.5918, 0.21, 0.7579], ["Si", 0.128, 0.5627, 0.942], ["O", 0.9178, 0.5231, 0.7671], ["O", 0.3213, 0.4466, 0.7062], ["O", 0.8947, 0.91, 0.73], ["O", 0.4803, 0.9989, 0.6267], ["Si", 0.1617, 0.0812, 0.9426], ["O", 0.8591, 0.1258, 0.7466], ["Si", 0.7231, 0.9297, 0.8434], ["O", 0.3211, 0.6697, 0.6266], ["O", 0.0415, 0.1174, 0.6892], ["O", 0.6918, 0.566, 0.8622]]}, "definitions": "The barrier for holes is the channel's valence edge less the insulator's, and that for electrons is the insulator's conduction edge less the channel's. By our own rule, the glass's valence edge passes over one filled level for every 20 anions, which in oxides usually puts it 0.2 to 0.7 eV under the highest, and with nitrogen can put it further. Its conduction edge passes over up to as many empty levels that are spread over fewer than ten atoms.", "run_times": ["r²SCAN and HSE06 on the channel's crystal (8 atoms): 8 s on 16 vCPUs (Intel Xeon).", "melt, quench and vibrations of the glass with PET-MAD, 6 runs (114 atoms): 1,972 to 2,677 s each on 4 vCPUs (AMD EPYC).", "r²SCAN relaxation of the glass in the DFT code, 6 runs (114 atoms): 191 to 504 s each on 16 vCPUs (Intel Xeon).", "levels of the glass in the DFT code, once with HSE06 and twice with dielectric-dependent PBE0, 6 runs (114 atoms): 348 to 663 s each on 16 vCPUs (Intel Xeon).", "melt and quench of the insulator on the channel with PET-MAD, 10 runs (288 atoms): 1,220 to 2,070 s each on 16 vCPUs (AMD EPYC).", "r²SCAN relaxation of the stack in the DFT code, 10 runs (384 atoms): 210 to 698 s each on 16 vCPUs (Intel Xeon)."]}